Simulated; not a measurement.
{"formula": "TaNb2Pd", "space_group": "P4mm", "property": "plasma frequency and Fermi velocity", "method": {"name": "r²SCAN", "program": "The DFT code and BoltzTraP2 26.3.1", "known_error": "In our tests on 28 metals, its plasma frequencies missed the measured ones by 13% in the median and were mostly too high, most of all in the magnets Fe and FeSn, at 1.7 and 2.6 times the measured."}, "notes": ["BoltzTraP2 interpolated the bands from 264 irreducible k-points. The sums over the Fermi surface are at 300 K, without spin–orbit coupling. The plasma frequency is Drude's, unscreened. All electrons are taken to have one mean free path λ, which isn't calculated. Correlations that make electrons heavier are left out."], "structure": {"cell": {"a": 3.311, "c": 6.292}, "sites": [["Ta", "1a", 0, 0, 0], ["Nb", "1a", 0, 0, 0.4889], ["Nb", "1b", 0.5, 0.5, 0.2464], ["Pd", "1b", 0.5, 0.5, 0.7491]], "relaxed_in": "r²SCAN", "starting_structure": "a calculated one from the Alexandria database"}, "values": {"plasma_frequency_eV": 5.04, "rms_fermi_velocity_1e5_m_per_s": 4.08, "resistivity_times_mean_free_path_1e-16_ohm_m2": 8.58, "lowest_plasma_frequency_eV": 4.81, "highest_plasma_frequency_eV": 5.15, "resistivity_times_mean_free_path_along_best_axis_1e-16_ohm_m2": 8.04, "resistivity_times_mean_free_path_along_worst_axis_1e-16_ohm_m2": 9.91}, "ground_state": {"method": "r²SCAN", "program": "dft", "energy_above_hull_meV_per_atom": 82, "magnetic_order": "none"}, "notes_on_the_results": {"notes": ["The plasma frequency is 5.15 eV in the ab plane and 4.81 along c, with a root mean square of 5.04. On their own k-mesh, these sums have 1.00 states per eV and atom at the Fermi level.", "The resistivity times λ is 8.04 × 10⁻¹⁶ Ω m² in the ab plane and 9.91 along c, with a harmonic mean of 8.58."]}, "run_times": {"this_property": ["r²SCAN single point with band energies, 3 runs (4 atoms, 648 k-points): from 12 s (bands at 264 k-points) to 15 s (bands at 320 k-points) on 4 vCPUs (Intel Xeon), summing to 41 s.", "BoltzTraP2, band interpolation and Boltzmann transport, 2 runs (4 atoms): 5 s (5 bands, 108 irreducible k-points) and 5 s (6 bands, 264 irreducible k-points) on 4 vCPUs (AMD EPYC).", "Together these used 3.4 vCPU-minutes."]}}